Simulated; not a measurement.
{"formula": "Cu4PdS4", "space_group": "I-42m", "property": "Bader charges", "method": {"name": "r²SCAN, with Bader's analysis of the density", "program": "our DFT code", "known_error": "In our tests on over 100 crystals, our DFT code's and VASP's mean charges of an element differed by 0.01 e in the median, and by about 0.3 e at most, in perchlorates, where our DFT code's match a calculation with all the electrons."}, "notes": ["A Bader charge is not an oxidation state: in a salt it's usually smaller, and in an alloy it also counts how the atoms share the space.", "Our own script averages the atoms' charges, and gives any maximum of the density on a bond between two like atoms of a non-metal or metalloid to those atoms.", "Electrons between the atoms, as in an electride, count as an atom's unless the density has a maximum there."], "structure": {"cell": {"a": 5.308, "c": 10.763}, "sites": [["Cu", "4c", 0, 0.5, 0], ["Cu", "4e", 0, 0, 0.2436], ["Pd", "2a", 0, 0, 0], ["S", "8i", 0.237, 0.237, 0.3707]], "relaxed_in": "r²SCAN", "starting_structure": "a calculated one from the Alexandria database"}, "values": {"mean_charges_e": {"Cu": 0.62, "Pd": 0.16, "S": -0.66}, "mean_basin_volumes_Å3": {"Cu": 12.5, "Pd": 15.9, "S": 21.5}}, "ground_state": {"method": "r²SCAN", "program": "our DFT code", "energy_above_hull_meV_per_atom": 110, "magnetic_order": "none"}, "run_times": {"this_property": ["Our DFT code, r²SCAN single point with Bader charges (9 atoms, 600 k-points): 33 s on 4 vCPUs (Intel Xeon)."]}}